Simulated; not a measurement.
{"formula": "Zn2I3Br", "space_group": "Pmm2", "property": "refractive index and optical absorption", "method": {"name": "r²SCAN+rVV10 by independent particles, moved to HSE06's gap, without excitons, local fields, phonons or spin–orbit coupling", "program": "dft", "known_error": "In our tests on 54 crystals with direct gaps over 1.2 eV, it missed the refractive index measured below the gap by 3% on average, while Abbe numbers were about a quarter too high, and absorption near the edge was often only half the measured."}, "notes": ["Local fields would lower the index and the absorption most for light polarised perpendicular to its layers. In our tests on four layered semiconductors, that index less the one within the layers was 0.2 to 0.6 too high, so a large birefringence may be half the real one, and a small one many times too small or of the wrong sign. If p, d or f levels of I form a band edge, spin–orbit coupling mixes them, which can shrink the spread between polarisations.", "The onsets share the error of HSE06's gap. In our tests on 31 oxides and halides of Zn, Cd, Ga, In, Ge, Sn or Sb, HSE06's gap was nearly always narrower than the measured one, by 0.55 eV on average.", "The remaining notes are on the crystal's structure and ground state.", "The gap of a halide in r²SCAN+rVV10 is typically 25 to 35% too narrow, by our tests.", "With spin–orbit coupling a gap in r²SCAN+rVV10 is usually too narrow, so it needn't be nearer the real one than the gap without."], "caution": "Some of these results are doubtful; see the notes after them.", "values": {"refractive_index_at_long_wavelengths": 2.06, "electronic_permittivity": 4.26, "refractive_index_at_589_nm": 2.14, "refractive_index_at_589_nm_by_polarisation": {"along a": 2.11, "along b": 2.16, "along c": 2.14}, "birefringence_at_long_wavelengths": 0.046, "birefringence_at_589_nm": 0.056, "abbe_number": 20, "onset_of_direct_absorption_at_1_per_μm_eV": 3.53, "onset_above_band_gap_eV": 0.23, "onset_of_direct_absorption_at_10_per_μm_eV": 4.64, "direct_absorption_at_589_nm_per_μm": 0, "efficiency_of_an_ideal_solar_cell_0.5_μm_thick_by_direct_absorption_percent": 1.2}, "structure": {"cell": {"a": 4.05, "b": 4.123, "c": 12.13}, "sites": [["Zn", "1a", 0, 0, 0], ["Zn", "1d", 0.5, 0.5, 0.4823], ["I", "1b", 0, 0.5, 0.3473], ["I", "1b", 0, 0.5, 0.8684], ["I", "1c", 0.5, 0, 0.6154], ["Br", "1c", 0.5, 0, 0.1148]], "relaxed_in": "r²SCAN+rVV10", "starting_structure": "a calculated one from the Open Quantum Materials Database"}, "ground_state": {"method": "r²SCAN+rVV10", "program": "dft", "energy_above_hull_meV_per_atom": 11, "magnetic_order": "none"}, "notes_on_the_results": {"notes": ["Every transition is moved up by 0.63 eV, which makes the least direct gap 3.32 eV, as in HSE06. That is also its band gap, to within 0.02 eV.", "The transition across r²SCAN+rVV10's least direct gap, at Γ, is allowed: its Kane energy 2|p|²/m is 1.04 eV, as a mean over polarisations (3.1 along a, 0.00 along b and 0.00 along c).", "Some polarisation reaches 1 per μm at 3.38 eV, and at 3.86 eV all of them do, a spread of 0.48 eV. By axis, it is first reached at 3.38 eV along a, 3.52 eV along b and 3.86 eV along c.", "Up to 10 eV, the mean ε₂, smoothed by 0.1 eV, has peaks of 6.0 at 6.1 eV, 7.7 at 7.9 eV and 6.9 at 8.7 eV.", "Spin–orbit coupling, which is left out, narrows the least direct gap by 0.28 eV, and may move the onsets by as much."]}, "run_times": {"this_property": ["HSE06 single point with band energies (6 atoms, 50 k-points, bands at 7 k-points): 16 s on 16 vCPUs (Intel Xeon).", "r²SCAN+rVV10 single point with independent-particle optics (6 atoms, 100 k-points, 50-point k-mesh for the optics, 77 bands, k·p interpolation between the k-points): 47 s on 4 vCPUs (Intel Xeon).", "r²SCAN+rVV10 single point with independent-particle optics (6 atoms, 100 k-points, 1 k-point for the optics, 15 empty bands): 32 s on 4 vCPUs (Intel Xeon).", "Together these used 9.5 vCPU-minutes."]}}